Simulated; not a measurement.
{"material": "amorphous SiO₂/largely crystalline HfO₂ with an oxide layer of 75% Mo and 25% P", "family": "dipole layers between amorphous silica and largely crystalline hafnia", "design": {"dopant": "Mo", "codopant": "P", "share": 25}, "added_cations_1e14_per_cm2": {"Mo": 5.44, "P": 1.81}, "method": "Learned potentials made this structure. NEP89 quenched the two films, and PET-MAD relaxed them, and then, with every mass set to 25 u, melted the middle of the stack at 5000 K, held it at 3200 K for 4.5 ps, cooled it to 1400 K in 9 ps and then to 100 K, and relaxed it. r²SCAN at 500 eV (PAW, Γ point, dipole correction) then relaxed it for up to 12 steps, towards 0.12 eV/Å. Atoms tagged 0 stayed where the potentials put them, and those tagged 2 moved as one body. The undoped stacks' and crystalline oxides' values were calculated beforehand in the DFT code, with the same PAW files. A threshold shift is the vacuum step of a blank, which is the same stack with a layer of HfO₂, less this stack's. In trials with P alone, no chain of bonds joined the silica to the hafnia in 3 of 16 cells. The shift of such a cell is that of two separate faces with the oxide between them, and not of a bonded gate stack.", "check_against_measurements": "This method missed its check: for six elements, differences between mean shifts were 0.32 V off, where 0.25 was allowed and predicting no change gives 0.44. That supports a large change's direction, and not its size. The other quantities are unchecked. No measured shift was compared for Mo. No measured shift was compared for P.", "limits": "There is no silicon channel, gate metal or fixed charge, and the layer was put at the interface by hand. The potentials have no explicit long-range electrostatics. PET-MAD's energies favour large dipoles more than r²SCAN's do, so it probably exaggerates differences between layers. The slab's free faces can set its gap. The melt's height is fixed by an assumed volume for each oxide, which the added thickness mostly repeats.", "note": "This is one small glass. Its step scatters from glass to glass by 0.6 to 1.2 V, depending on the layer, so only the mean of many is a prediction. A state's shares are as the DFT code divides it among the atoms, and another division would give other shares.", "zero_of_the_shifts": "The blank only adds HfO₂ to HfO₂, which should shift nothing, yet its vacuum step lies 0.26 ± 0.05 V from that of the stack with no layer, for an unknown cause. So the zero of these shifts is unsure by about that much, and those from the blank were mostly more negative than the measured ones. This layer's mean shift is negative from the blank and positive from the stack with no layer, so the calculation doesn't show which way it moves a threshold.", "r2SCAN": {"vacuum_step_hafnia_less_silica_eV": -1.478, "slab_gap_eV": 2.292, "highest_filled_state_shares": {"O": 0.95, "Si": 0.0, "Hf": 0.05, "Mo": 0.0, "P": 0.0}, "lowest_empty_state_shares": {"O": 0.36, "Si": 0.0, "Hf": 0.03, "Mo": 0.6, "P": 0.01}, "threshold_shift_V": 0.451, "largest_force_left_eV_per_angstrom": 0.065, "dopants": {"Mo": {"effective_coordination_number": 4.16, "oxygen_bond_angstrom": 1.805, "share_of_its_oxygens_on_Si": 0.15, "share_of_its_oxygens_on_Hf": 0.48}, "P": {"effective_coordination_number": 3.99, "oxygen_bond_angstrom": 1.53, "share_of_its_oxygens_on_Si": 0.0, "share_of_its_oxygens_on_Hf": 0.5}}, "Si_O_Si_bridges": 46, "oxygens_on_one_Si": 4, "O_O_bonds": 0}, "structure_from_the_learned_potentials": {"cell_angstrom": [10.5, 10.5, 31.0], "elements": "O Si O Si O O O O O O Si O Si O O O O Si O Si O O O Si O O Si O O O O Si Si Si O O Si O Si O O O O O O O Si Si Si O Si O Si Si O Si O O O O Si O Si Si O O O O O O Si O O Hf O O O O O O O Hf O O Hf O O Hf Hf Hf Hf O O O O O Hf O O O O O Hf O Hf Hf Hf O Hf O Hf Hf O O O Hf O Hf Hf O O O O Hf O O O O O O Hf O O Hf O O Hf O O Hf Hf O O O Mo O O O Mo O O O O O Mo O O O O O O O O O P P Mo O O O O O Mo Mo O", "tags": "1000110001011011010110111001100111110001110011100010011110000100000001001121121222111222111222112121122121211221121121122122122221122211211222111111111111111111111111111111111", "positions_angstrom": [[1.26, 3.372, 10.319], [8.499, 0.38, 6.613], [6.005, 5.307, 8.206], [9.253, 5.872, 7.148], [4.428, 6.778, 14.93], [7.113, 3.589, 9.765], [2.183, 1.842, 8.394], [8.112, 10.235, 8.056], [0.698, 2.908, 6.474], [6.014, 9.139, 9.569], [9.8, 2.844, 7.321], [10.445, 6.981, 10.621], [1.028, 1.98, 9.496], [5.594, 0.103, 7.587], [3.111, 4.006, 12.234], [9.462, 0.67, 11.725], [1.512, 9.627, 8.063], [6.337, 8.279, 10.903], [10.091, 1.973, 8.657], [8.956, 6.691, 10.064], [4.509, 3.85, 10.119], [7.318, 10.379, 5.601], [7.154, 0.817, 10.186], [4.649, 3.798, 11.746], [6.422, 9.044, 12.303], [7.854, 5.862, 6.316], [1.434, 7.113, 6.299], [1.137, 10.233, 13.05], [2.919, 8.59, 9.963], [1.994, 0.681, 6.034], [9.397, 4.352, 7.687], [1.844, 8.817, 13.346], [0.537, 0.866, 12.057], [1.535, 3.659, 11.909], [0.85, 7.588, 12.971], [5.025, 7.293, 11.019], [5.011, 2.874, 6.398], [5.503, 6.865, 6.098], [4.252, 7.87, 6.106], [8.572, 5.306, 10.85], [3.23, 8.668, 12.508], [1.195, 0.78, 10.567], [9.069, 6.907, 8.412], [4.816, 9.271, 5.39], [7.791, 7.657, 10.594], [2.49, 6.461, 11.263], [7.5, 4.165, 11.212], [2.5, 8.381, 8.454], [2.096, 2.129, 6.79], [8.59, 2.023, 6.591], [3.483, 7.735, 11.206], [5.71, 4.23, 5.817], [5.738, 3.947, 9.082], [0.946, 6.482, 11.794], [8.142, 2.857, 11.886], [7.949, 1.256, 11.57], [0.67, 4.975, 12.309], [1.685, 7.072, 7.919], [0.053, 6.23, 6.18], [9.991, 10.393, 6.307], [1.025, 9.971, 6.533], [6.086, 4.642, 11.953], [6.66, 10.376, 8.769], [6.28, 5.552, 6.605], [3.852, 8.416, 7.573], [5.303, 1.534, 5.516], [3.381, 3.003, 6.364], [5.571, 2.79, 7.943], [1.128, 8.597, 5.704], [0.967, 2.328, 12.667], [5.718, 0.02, 5.964], [2.946, 6.941, 5.613], [1.357, 7.764, 21.539], [7.91, 9.105, 20.327], [6.382, 9.219, 23.79], [0.957, 2.526, 20.932], [6.232, 2.745, 19.511], [6.379, 3.972, 23.791], [4.62, 2.654, 21.519], [8.132, 3.646, 25.602], [8.132, 8.898, 25.603], [4.63, 5.087, 24.085], [2.461, 10.385, 19.891], [1.153, 7.305, 16.926], [6.515, 6.36, 21.433], [9.88, 9.221, 23.786], [1.138, 1.204, 25.55], [8.13, 10.335, 24.077], [0.727, 9.352, 20.487], [3.032, 1.22, 21.457], [9.655, 1.469, 21.528], [9.884, 1.246, 23.596], [4.632, 1.204, 25.549], [2.878, 3.974, 23.792], [3.384, 2.452, 14.88], [6.402, 8.257, 21.261], [4.632, 10.334, 24.078], [4.607, 0.14, 21.896], [1.129, 3.644, 25.61], [5.173, 8.6, 16.455], [10.495, 8.619, 18.65], [6.381, 6.497, 23.6], [2.88, 7.75, 25.181], [9.761, 4.55, 20.146], [2.88, 2.497, 25.177], [4.614, 3.939, 19.937], [9.881, 2.5, 25.178], [8.229, 6.809, 20.008], [4.774, 7.578, 18.582], [1.126, 8.897, 25.604], [1.131, 5.085, 24.084], [9.897, 6.412, 21.409], [7.4, 1.47, 17.505], [2.883, 1.25, 23.589], [6.716, 0.154, 19.648], [2.774, 6.378, 21.466], [4.626, 3.644, 25.605], [7.606, 6.248, 18.193], [6.317, 10.205, 17.58], [9.884, 3.969, 23.791], [8.124, 1.207, 25.547], [9.69, 0.161, 20.054], [1.137, 6.457, 25.554], [1.13, 10.337, 24.076], [9.544, 8.398, 21.303], [2.885, 6.5, 23.597], [2.879, 9.225, 23.795], [9.88, 6.496, 23.6], [8.133, 6.456, 25.555], [3.693, 7.51, 20.149], [6.399, 1.41, 21.29], [6.379, 1.247, 23.591], [4.632, 8.894, 25.603], [6.382, 7.748, 25.182], [3.345, 2.169, 19.448], [8.052, 2.531, 21.469], [9.881, 7.752, 25.179], [4.695, 5.384, 21.811], [5.829, 5.846, 19.448], [6.379, 2.499, 25.175], [8.133, 5.086, 24.082], [4.631, 6.454, 25.559], [2.723, 4.779, 20.054], [6.063, 2.84, 15.606], [3.352, 0.658, 18.341], [4.828, 3.858, 17.847], [2.068, 5.548, 15.088], [0.944, 3.505, 18.265], [2.661, 6.92, 15.803], [4.879, 1.216, 17.395], [4.978, 0.274, 14.494], [1.132, 0.182, 22.004], [7.263, 0.797, 13.012], [3.522, 6.581, 17.388], [6.399, 2.976, 17.532], [9.418, 6.636, 17.494], [5.041, 2.428, 12.558], [7.264, 10.08, 15.7], [6.253, 6.43, 16.633], [2.278, 8.529, 14.904], [6.907, 8.332, 18.43], [7.989, 0.017, 21.958], [2.131, 0.582, 17.205], [8.875, 9.188, 13.708], [0.204, 7.208, 18.114], [5.674, 7.419, 15.595], [0.918, 4.039, 19.853], [6.679, 7.78, 14.538], [7.621, 4.268, 17.66], [1.066, 5.234, 21.927], [0.702, 6.352, 19.292], [8.182, 5.455, 22.06], [4.917, 1.987, 14.392], [7.294, 9.654, 13.923], [4.443, 9.593, 18.519]]}, "structure_after_r2SCAN": {"cell_angstrom": [10.5, 10.5, 31.0], "elements": "O Si O Si O O O O O O Si O Si O O O O Si O Si O O O Si O O Si O O O O Si Si Si O O Si O Si O O O O O O O Si Si Si O Si O Si Si O Si O O O O Si O Si Si O O O O O O Si O O Hf O O O O O O O Hf O O Hf O O Hf Hf Hf Hf O O O O O Hf O O O O O Hf O Hf Hf Hf O Hf O Hf Hf O O O Hf O Hf Hf O O O O Hf O O O O O O Hf O O Hf O O Hf O O Hf Hf O O O Mo O O O Mo O O O O O Mo O O O O O O O O O P P Mo O O O O O Mo Mo O", "tags": "1000110001011011010110111001100111110001110011100010011110000100000001001121121222111222111222112121122121211221121121122122122221122211211222111111111111111111111111111111111", "positions_angstrom": [[1.272, 3.32, 10.316], [8.499, 0.38, 6.613], [6.005, 5.307, 8.206], [9.253, 5.872, 7.148], [4.164, 6.554, 14.672], [7.081, 3.545, 9.793], [2.183, 1.842, 8.394], [8.112, 10.235, 8.056], [0.698, 2.908, 6.474], [6.026, 9.075, 9.474], [9.8, 2.844, 7.321], [10.43, 6.892, 10.562], [1.021, 1.941, 9.489], [5.594, 0.103, 7.587], [3.087, 3.929, 12.242], [9.414, 0.594, 11.728], [1.512, 9.627, 8.063], [6.297, 8.233, 10.818], [10.091, 1.973, 8.657], [8.922, 6.642, 10.054], [4.477, 3.892, 10.083], [7.318, 10.379, 5.601], [7.109, 0.781, 10.202], [4.604, 3.721, 11.696], [6.33, 9.1, 12.152], [7.854, 5.862, 6.316], [1.434, 7.113, 6.299], [1.081, 10.148, 13.028], [2.894, 8.557, 9.976], [1.994, 0.681, 6.034], [9.397, 4.352, 7.687], [1.751, 8.714, 13.322], [0.491, 0.794, 12.039], [1.508, 3.583, 11.909], [0.768, 7.499, 12.896], [4.994, 7.243, 10.979], [5.011, 2.874, 6.398], [5.503, 6.865, 6.098], [4.252, 7.87, 6.106], [8.516, 5.269, 10.862], [3.165, 8.564, 12.528], [1.151, 0.728, 10.55], [9.069, 6.907, 8.412], [4.816, 9.271, 5.39], [7.763, 7.609, 10.595], [2.471, 6.386, 11.236], [7.467, 4.112, 11.245], [2.5, 8.381, 8.454], [2.096, 2.129, 6.79], [8.59, 2.023, 6.591], [3.452, 7.673, 11.201], [5.71, 4.23, 5.817], [5.738, 3.947, 9.082], [0.917, 6.39, 11.732], [8.122, 2.802, 11.9], [7.909, 1.202, 11.595], [0.63, 4.897, 12.265], [1.685, 7.072, 7.919], [0.053, 6.23, 6.18], [9.991, 10.393, 6.307], [1.025, 9.971, 6.533], [6.037, 4.535, 11.998], [6.66, 10.376, 8.769], [6.28, 5.552, 6.605], [3.852, 8.416, 7.573], [5.303, 1.534, 5.516], [3.381, 3.003, 6.364], [5.571, 2.79, 7.943], [1.128, 8.597, 5.704], [0.916, 2.256, 12.65], [5.718, 0.02, 5.964], [2.946, 6.941, 5.613], [0.796, 7.417, 21.292], [7.35, 8.796, 20.118], [5.833, 8.904, 23.522], [0.404, 2.216, 20.637], [5.742, 2.485, 19.285], [5.83, 3.657, 23.524], [4.088, 2.354, 21.24], [7.583, 3.331, 25.334], [7.583, 8.582, 25.335], [4.081, 4.771, 23.817], [1.959, 10.125, 19.612], [0.752, 6.638, 16.574], [5.974, 6.034, 21.175], [9.331, 8.905, 23.519], [0.589, 0.889, 25.282], [7.581, 10.02, 23.809], [0.257, 9.018, 20.203], [2.51, 0.93, 21.183], [9.16, 1.107, 21.236], [9.335, 0.93, 23.328], [4.083, 0.889, 25.281], [2.329, 3.658, 23.524], [3.145, 1.974, 14.51], [5.784, 7.924, 20.96], [4.083, 10.019, 23.81], [4.06, -0.163, 21.629], [0.58, 3.329, 25.342], [4.857, 8.376, 16.205], [10.504, 8.302, 18.267], [5.832, 6.181, 23.332], [2.331, 7.435, 24.914], [9.211, 4.28, 19.849], [2.331, 2.182, 24.909], [4.079, 3.647, 19.628], [9.332, 2.184, 24.91], [7.68, 6.51, 19.811], [4.321, 7.347, 18.458], [0.577, 8.582, 25.336], [0.582, 4.769, 23.817], [9.355, 6.089, 21.163], [6.951, 1.221, 17.334], [2.334, 0.935, 23.322], [6.199, -0.121, 19.42], [2.214, 6.036, 21.196], [4.077, 3.329, 25.338], [7.177, 6.0, 17.949], [5.867, 9.95, 17.355], [9.335, 3.654, 23.523], [7.575, 0.892, 25.279], [9.183, -0.215, 19.756], [0.588, 6.141, 25.286], [0.58, 10.021, 23.809], [9.046, 8.084, 20.973], [2.336, 6.185, 23.33], [2.33, 8.909, 23.527], [9.331, 6.181, 23.332], [7.584, 6.141, 25.288], [3.1, 7.21, 19.897], [5.878, 1.139, 21.045], [5.83, 0.931, 23.323], [4.083, 8.578, 25.335], [5.833, 7.433, 24.914], [2.844, 1.897, 19.135], [7.566, 2.188, 21.2], [9.332, 7.437, 24.911], [4.145, 5.07, 21.529], [5.329, 5.563, 19.18], [5.83, 2.184, 24.907], [7.584, 4.771, 23.814], [4.082, 6.138, 25.292], [2.177, 4.43, 19.79], [5.728, 2.6, 15.395], [2.873, 0.381, 18.054], [4.373, 3.575, 17.569], [1.952, 5.233, 14.718], [0.344, 3.168, 17.974], [2.397, 6.593, 15.56], [4.41, 0.925, 17.119], [4.92, -0.038, 14.226], [0.599, -0.136, 21.726], [7.233, 0.753, 13.046], [3.237, 6.306, 17.151], [5.985, 2.729, 17.333], [8.971, 6.532, 17.322], [4.967, 2.249, 12.336], [7.049, 9.815, 15.634], [6.047, 6.22, 16.27], [2.079, 8.332, 14.89], [6.441, 8.066, 18.236], [7.455, -0.316, 21.704], [1.671, 0.301, 16.899], [8.708, 8.998, 13.632], [-0.108, 6.857, 17.811], [5.392, 7.24, 15.317], [0.36, 3.734, 19.55], [6.352, 7.675, 14.244], [7.205, 4.015, 17.464], [0.512, 4.894, 21.663], [0.269, 5.966, 19.007], [7.638, 5.119, 21.8], [4.743, 1.673, 14.119], [7.143, 9.53, 13.836], [3.95, 9.314, 18.276]]}, "run_times": ["melt and quench of 2 cells with the learned potential PET-MAD, 64 runs (175 atoms): 2,249 to 5,786 s each on 4 vCPUs (AMD EPYC, Intel Xeon).", "r²SCAN relaxation, 127 runs (175 atoms): 171 to 1,363 s each on 16 vCPUs (AMD EPYC, Intel Xeon).", "HSE06 single point, 3 runs (175 atoms): 626 to 751 s each on 16 vCPUs (AMD EPYC).", "r²SCAN relaxation (175 atoms): 1,046 s on 16 vCPUs (Intel Xeon)."]}